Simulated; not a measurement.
{"material": "amorphous Ge₀.₉Al₀.₁O₁.₉₅ on 4H-SiC", "family": "amorphous insulators on GaN and silicon carbide", "design": {"channel": "4H-SiC", "host": "Ge", "guest": "Al", "share": 0.1, "nitrogen": 0}, "what": "one periodic stack of amorphous Ge₀.₉Al₀.₁O₁.₉₅ and 4H-SiC(0001), with two interfaces", "formula": "Al4C120Ge33H24O84Si120", "method": "Quenched from the melt with the learned potential PET-MAD, and partly relaxed in r²SCAN with the channel's inner planes held. The barriers use this stack's line-up, HSE06 edges for the channel, and dielectric-dependent PBE0 edges for the vibrating glass. The channel is two mirrored halves, whose backs are capped with hydrogen and face each other across a gap.", "check_against_measurements": {"summary": "Barriers for holes were compared with 18 photoemission values from three groups, mostly of simple oxides on GaN. A change of insulator within one group's values was 0.63 eV off, against 1.03 eV for predicting no change, but among the metal oxides alone it was hardly better than predicting no change. Barriers for electrons failed the same check (1.6 eV off, no better than no change), and oxynitrides, the interface's own dipole and the other properties are unchecked.", "properties": {"barrier for holes": {"bar": "missed, with an error in a change of 0.63 eV, where 0.5 was allowed and predicting no change gives 1.03", "least_change_taken_as_resolved": "0.65 eV"}}, "failed": {"barrier for electrons": "an error in a change of 1.63 eV, against a bar of 0.50 and 1.60 for predicting no change"}}, "caveats": ["The hybrid's gaps of these glasses can miss those of real films by about 2 eV either way. Silica's is 9.9 eV against a measured 8.9 (Afanas'ev and Stesmans, 2000), and MgO's barriers on GaN are 2.3 eV for holes and 0.1 for electrons, against a measured 1.2 and 2.8 (Supardan and colleagues, 2019)."], "caution": "Some of these results are doubtful; see the notes after them.", "quench_ps": 14.1, "barriers_ev": {"electrons": 1.218, "holes": 2.399}, "r2scan_gap_at_one_k_point_ev": 0.038, "largest_force_left_ev_angstrom": 0.188, "structure_from_learned_potential": {"lattice_angstrom": [[9.228, 5.328, 0.0], [-9.228, 5.328, 0.0], [0.0, 0.0, 46.836]], "sites_fractional": [["Si", 0.0011, 0.5038, 0.5875], ["Si", 0.1738, 0.838, 0.5846], ["Si", 0.9974, 0.9969, 0.5841], ["Si", 0.1658, 0.3294, 0.5865], ["Si", 0.3362, 0.6659, 0.5859], ["Si", 0.3315, 0.1658, 0.5847], ["Si", 0.5014, 0.501, 0.5847], ["Si", 0.6655, 0.8322, 0.5852], ["Si", 0.5054, 0.0031, 0.5841], ["Si", 0.6672, 0.3307, 0.5858], ["Si", 0.8364, 0.6719, 0.5858], ["Si", 0.8332, 0.168, 0.5852], ["C", 0.1692, 0.6677, 0.5729], ["C", 0.3375, 0.0033, 0.5712], ["C", 0.1653, 0.1648, 0.5712], ["C", 0.3323, 0.4981, 0.5719], ["C", 0.5, 0.8331, 0.5714], ["C", 0.5002, 0.3328, 0.5725], ["C", 0.6684, 0.6678, 0.5712], ["C", 0.8316, 0.9997, 0.5718], ["C", 0.6692, 0.1686, 0.5703], ["C", 0.8336, 0.5015, 0.5731], ["C", 0.0042, 0.834, 0.5712], ["C", 0.0017, 0.3364, 0.5731], ["Si", 0.1669, 0.6664, 0.532], ["Si", 0.3339, 0.0007, 0.5312], ["Si", 0.1664, 0.1665, 0.5313], ["Si", 0.3327, 0.4995, 0.5318], ["Si", 0.4999, 0.833, 0.5314], ["Si", 0.5001, 0.3332, 0.5317], ["Si", 0.6671, 0.667, 0.5314], ["Si", 0.8325, 0.9998, 0.5315], ["Si", 0.6673, 0.1671, 0.531], ["Si", 0.8334, 0.5001, 0.5322], ["Si", 0.0007, 0.8332, 0.5313], ["Si", 0.0004, 0.3343, 0.5323], ["C", 0.1667, 0.5, 0.518], ["C", 0.3333, 0.8333, 0.518], ["C", 0.1667, 1.0, 0.518], ["C", 0.3333, 0.3333, 0.518], ["C", 0.5, 0.6667, 0.518], ["C", 0.5, 0.1667, 0.518], ["C", 0.6667, 0.5, 0.518], ["C", 0.8333, 0.8333, 0.518], ["C", 0.6667, 1.0, 0.518], ["C", 0.8333, 0.3333, 0.518], ["C", 0.0, 0.6667, 0.518], ["C", 0.0, 0.1667, 0.518], ["Si", 0.1667, 0.5, 0.4776], ["Si", 0.3333, 0.8333, 0.4776], ["Si", 0.1667, 1.0, 0.4776], ["Si", 0.3333, 0.3333, 0.4776], ["Si", 0.5, 0.6667, 0.4776], ["Si", 0.5, 0.1667, 0.4776], ["Si", 0.6667, 0.5, 0.4776], ["Si", 0.8333, 0.8333, 0.4776], ["Si", 0.6667, 1.0, 0.4776], ["Si", 0.8333, 0.3333, 0.4776], ["Si", 0.0, 0.6667, 0.4776], ["Si", 0.0, 0.1667, 0.4776], ["C", 0.1667, 0.6667, 0.4641], ["C", 0.3333, 0.0, 0.4641], ["C", 0.1667, 0.1667, 0.4641], ["C", 0.3333, 0.5, 0.4641], ["C", 0.5, 0.8333, 0.4641], ["C", 0.5, 0.3333, 0.4641], ["C", 0.6667, 0.6667, 0.4641], ["C", 0.8333, 0.0, 0.4641], ["C", 0.6667, 0.1667, 0.4641], ["C", 0.8333, 0.5, 0.4641], ["C", 0.0, 0.8333, 0.4641], ["C", 0.0, 0.3333, 0.4641], ["Si", 0.1667, 0.6667, 0.4238], ["Si", 0.3333, 0.0, 0.4238], ["Si", 0.1667, 0.1667, 0.4238], ["Si", 0.3333, 0.5, 0.4238], ["Si", 0.5, 0.8333, 0.4238], ["Si", 0.5, 0.3333, 0.4238], ["Si", 0.6667, 0.6667, 0.4238], ["Si", 0.8333, 0.0, 0.4238], ["Si", 0.6667, 0.1667, 0.4238], ["Si", 0.8333, 0.5, 0.4238], ["Si", 0.0, 0.8333, 0.4238], ["Si", 0.0, 0.3333, 0.4238], ["C", 1.0, 0.5, 0.4105], ["C", 0.1667, 0.8333, 0.4105], ["C", 0.0, 0.0, 0.4105], ["C", 0.1667, 0.3333, 0.4105], ["C", 0.3333, 0.6667, 0.4105], ["C", 0.3333, 0.1667, 0.4105], ["C", 0.5, 0.5, 0.4105], ["C", 0.6667, 0.8333, 0.4105], ["C", 0.5, 1.0, 0.4105], ["C", 0.6667, 0.3333, 0.4105], ["C", 0.8333, 0.6667, 0.4105], ["C", 0.8333, 0.1667, 0.4105], ["Si", 1.0, 0.5, 0.3701], ["Si", 0.1667, 0.8333, 0.3701], ["Si", 0.0, 0.0, 0.3701], ["Si", 0.1667, 0.3333, 0.3701], ["Si", 0.3333, 0.6667, 0.3701], ["Si", 0.3333, 0.1667, 0.3701], ["Si", 0.5, 0.5, 0.3701], ["Si", 0.6667, 0.8333, 0.3701], ["Si", 0.5, 1.0, 0.3701], ["Si", 0.6667, 0.3333, 0.3701], ["Si", 0.8333, 0.6667, 0.3701], ["Si", 0.8333, 0.1667, 0.3701], ["C", 0.1667, 0.6667, 0.3566], ["C", 0.3333, 0.0, 0.3566], ["C", 0.1667, 0.1667, 0.3566], ["C", 0.3333, 0.5, 0.3566], ["C", 0.5, 0.8333, 0.3566], ["C", 0.5, 0.3333, 0.3566], ["C", 0.6667, 0.6667, 0.3566], ["C", 0.8333, 0.0, 0.3566], ["C", 0.6667, 0.1667, 0.3566], ["C", 0.8333, 0.5, 0.3566], ["C", 0.0, 0.8333, 0.3566], ["C", 0.0, 0.3333, 0.3566], ["H", 0.1667, 0.6667, 0.3338], ["H", 0.3333, 0.0, 0.3338], ["H", 0.1667, 0.1667, 0.3338], ["H", 0.3333, 0.5, 0.3338], ["H", 0.5, 0.8333, 0.3338], ["H", 0.5, 0.3333, 0.3338], ["H", 0.6667, 0.6667, 0.3338], ["H", 0.8333, 0.0, 0.3338], ["H", 0.6667, 0.1667, 0.3338], ["H", 0.8333, 0.5, 0.3338], ["H", 0.0, 0.8333, 0.3338], ["H", 0.0, 0.3333, 0.3338], ["Si", 0.9942, 0.4986, 0.9981], ["Si", 0.1633, 0.8404, 0.9986], ["Si", 0.0041, 0.0115, 0.9998], ["Si", 0.17, 0.3451, 0.9998], ["Si", 0.3332, 0.6729, 0.0008], ["Si", 0.3325, 0.1718, 0.9999], ["Si", 0.5027, 0.508, 0.0001], ["Si", 0.6654, 0.8358, 0.9992], ["Si", 0.5001, 0.0044, 0.0012], ["Si", 0.6673, 0.3383, 0.9998], ["Si", 0.8409, 0.6765, 0.9978], ["Si", 0.8344, 0.1747, 0.9991], ["C", 0.163, 0.67, 0.0118], ["C", 0.332, 0.004, 0.0134], ["C", 0.169, 0.176, 0.0138], ["C", 0.3357, 0.507, 0.0143], ["C", 0.5011, 0.8375, 0.0142], ["C", 0.5001, 0.3382, 0.0128], ["C", 0.6717, 0.6726, 0.0129], ["C", 0.8324, 0.0045, 0.012], ["C", 0.6672, 0.1715, 0.014], ["C", 0.8335, 0.5063, 0.013], ["C", 0.0007, 0.842, 0.0136], ["C", 0.0012, 0.3379, 0.0137], ["Si", 0.1654, 0.6669, 0.0528], ["Si", 0.3326, 0.0004, 0.0535], ["Si", 0.167, 0.1683, 0.0536], ["Si", 0.3335, 0.5009, 0.0539], ["Si", 0.5004, 0.8338, 0.0539], ["Si", 0.5001, 0.3342, 0.0533], ["Si", 0.6682, 0.6678, 0.0532], ["Si", 0.8329, 0.0006, 0.0529], ["Si", 0.6671, 0.1677, 0.0537], ["Si", 0.8336, 0.5014, 0.0531], ["Si", 0.9998, 0.8345, 0.0533], ["Si", 0.0002, 0.3342, 0.0534], ["C", 0.1667, 0.5, 0.0671], ["C", 0.3333, 0.8333, 0.0671], ["C", 0.1667, 1.0, 0.0671], ["C", 0.3333, 0.3333, 0.0671], ["C", 0.5, 0.6667, 0.0671], ["C", 0.5, 0.1667, 0.0671], ["C", 0.6667, 0.5, 0.0671], ["C", 0.8333, 0.8333, 0.0671], ["C", 0.6667, 1.0, 0.0671], ["C", 0.8333, 0.3333, 0.0671], ["C", 0.0, 0.6667, 0.0671], ["C", 0.0, 0.1667, 0.0671], ["Si", 0.1667, 0.5, 0.1075], ["Si", 0.3333, 0.8333, 0.1075], ["Si", 0.1667, 1.0, 0.1075], ["Si", 0.3333, 0.3333, 0.1075], ["Si", 0.5, 0.6667, 0.1075], ["Si", 0.5, 0.1667, 0.1075], ["Si", 0.6667, 0.5, 0.1075], ["Si", 0.8333, 0.8333, 0.1075], ["Si", 0.6667, 1.0, 0.1075], ["Si", 0.8333, 0.3333, 0.1075], ["Si", 0.0, 0.6667, 0.1075], ["Si", 0.0, 0.1667, 0.1075], ["C", 0.1667, 0.6667, 0.121], ["C", 0.3333, 0.0, 0.121], ["C", 0.1667, 0.1667, 0.121], ["C", 0.3333, 0.5, 0.121], ["C", 0.5, 0.8333, 0.121], ["C", 0.5, 0.3333, 0.121], ["C", 0.6667, 0.6667, 0.121], ["C", 0.8333, 0.0, 0.121], ["C", 0.6667, 0.1667, 0.121], ["C", 0.8333, 0.5, 0.121], ["C", 0.0, 0.8333, 0.121], ["C", 0.0, 0.3333, 0.121], ["Si", 0.1667, 0.6667, 0.1613], ["Si", 0.3333, 0.0, 0.1613], ["Si", 0.1667, 0.1667, 0.1613], ["Si", 0.3333, 0.5, 0.1613], ["Si", 0.5, 0.8333, 0.1613], ["Si", 0.5, 0.3333, 0.1613], ["Si", 0.6667, 0.6667, 0.1613], ["Si", 0.8333, 0.0, 0.1613], ["Si", 0.6667, 0.1667, 0.1613], ["Si", 0.8333, 0.5, 0.1613], ["Si", 0.0, 0.8333, 0.1613], ["Si", 0.0, 0.3333, 0.1613], ["C", 1.0, 0.5, 0.1746], ["C", 0.1667, 0.8333, 0.1746], ["C", 0.0, 0.0, 0.1746], ["C", 0.1667, 0.3333, 0.1746], ["C", 0.3333, 0.6667, 0.1746], ["C", 0.3333, 0.1667, 0.1746], ["C", 0.5, 0.5, 0.1746], ["C", 0.6667, 0.8333, 0.1746], ["C", 0.5, 1.0, 0.1746], ["C", 0.6667, 0.3333, 0.1746], ["C", 0.8333, 0.6667, 0.1746], ["C", 0.8333, 0.1667, 0.1746], ["Si", 1.0, 0.5, 0.215], ["Si", 0.1667, 0.8333, 0.215], ["Si", 0.0, 0.0, 0.215], ["Si", 0.1667, 0.3333, 0.215], ["Si", 0.3333, 0.6667, 0.215], ["Si", 0.3333, 0.1667, 0.215], ["Si", 0.5, 0.5, 0.215], ["Si", 0.6667, 0.8333, 0.215], ["Si", 0.5, 1.0, 0.215], ["Si", 0.6667, 0.3333, 0.215], ["Si", 0.8333, 0.6667, 0.215], ["Si", 0.8333, 0.1667, 0.215], ["C", 0.1667, 0.6667, 0.2285], ["C", 0.3333, 0.0, 0.2285], ["C", 0.1667, 0.1667, 0.2285], ["C", 0.3333, 0.5, 0.2285], ["C", 0.5, 0.8333, 0.2285], ["C", 0.5, 0.3333, 0.2285], ["C", 0.6667, 0.6667, 0.2285], ["C", 0.8333, 0.0, 0.2285], ["C", 0.6667, 0.1667, 0.2285], ["C", 0.8333, 0.5, 0.2285], ["C", 0.0, 0.8333, 0.2285], ["C", 0.0, 0.3333, 0.2285], ["H", 0.1667, 0.6667, 0.2513], ["H", 0.3333, 0.0, 0.2513], ["H", 0.1667, 0.1667, 0.2513], ["H", 0.3333, 0.5, 0.2513], ["H", 0.5, 0.8333, 0.2513], ["H", 0.5, 0.3333, 0.2513], ["H", 0.6667, 0.6667, 0.2513], ["H", 0.8333, 0.0, 0.2513], ["H", 0.6667, 0.1667, 0.2513], ["H", 0.8333, 0.5, 0.2513], ["H", 0.0, 0.8333, 0.2513], ["H", 0.0, 0.3333, 0.2513], ["O", 0.5035, 0.5262, 0.9658], ["Ge", 0.4908, 0.6734, 0.9492], ["O", 0.5423, 0.0477, 0.7265], ["O", 0.6672, 0.7685, 0.7209], ["O", 0.5034, 0.51, 0.6193], ["O", 0.1385, 0.5792, 0.677], ["O", 0.5956, 0.5119, 0.8606], ["O", 0.6485, 0.8226, 0.964], ["O", 0.1053, 0.4399, 0.9084], ["O", 0.0083, 0.5732, 0.8645], ["O", 0.1614, 0.302, 0.8186], ["O", 0.1151, 0.9774, 0.9196], ["Ge", 0.3539, 0.0229, 0.8792], ["Ge", 0.5267, 0.0263, 0.9316], ["O", 0.3831, 0.0362, 0.9159], ["O", 0.1889, 0.83, 0.8181], ["O", 0.9114, 0.2941, 0.861], ["O", 0.0992, 0.707, 0.9185], ["Al", 0.198, 0.2023, 0.6441], ["Ge", 0.0854, 0.3665, 0.793], ["O", 0.0139, 0.0856, 0.8727], ["Ge", 0.1589, 0.9382, 0.7958], ["O", 0.6632, 0.3119, 0.6204], ["Ge", 0.2032, 0.6836, 0.7079], ["O", 0.4902, 0.9948, 0.9673], ["O", 0.6831, 0.1423, 0.6725], ["Ge", 0.5519, 0.8824, 0.8804], ["Ge", 0.3467, 0.3542, 0.8146], ["Al", 0.5179, 0.0211, 0.69], ["O", 0.4903, 0.6794, 0.7684], ["Ge", 0.8163, 0.0923, 0.7859], ["O", 0.2807, 0.1832, 0.7269], ["Ge", 0.3575, 0.5157, 0.7544], ["O", 0.9803, 0.8973, 0.795], ["O", 0.3523, 0.6638, 0.6208], ["O", 0.359, 0.3661, 0.7747], ["O", 0.1952, 0.4945, 0.7671], ["O", 0.6861, 0.1721, 0.921], ["O", 0.9872, 0.9886, 0.6186], ["Ge", 0.6391, 0.1948, 0.7482], ["O", 0.8621, 0.6924, 0.9631], ["O", 0.4303, 0.4835, 0.7227], ["O", 0.7767, 0.3423, 0.7294], ["O", 0.8874, 0.7771, 0.9075], ["Al", 0.0536, 0.744, 0.8451], ["O", 0.9862, 0.8883, 0.7223], ["O", 0.9005, 0.6136, 0.8206], ["O", 0.398, 0.5683, 0.9196], ["O", 0.4168, 0.0646, 0.666], ["O", 0.7811, 0.5998, 0.7096], ["Ge", 0.0168, 0.538, 0.9031], ["Ge", 0.8386, 0.7344, 0.8105], ["O", 0.8338, 0.1889, 0.9649], ["Ge", 0.9934, 0.572, 0.6568], ["O", 0.1678, 0.9053, 0.8713], ["O", 0.1773, 0.3596, 0.9651], ["Ge", 0.3432, 0.1887, 0.7617], ["Ge", 0.8842, 0.4211, 0.8395], ["O", 0.5059, 0.6129, 0.6712], ["O", 0.1941, 0.8508, 0.6196], ["O", 0.3417, 0.6532, 0.7212], ["Ge", 0.3893, 0.3252, 0.7025], ["Ge", 0.0079, 0.7864, 0.9368], ["O", 0.008, 0.5174, 0.6221], ["Ge", 0.737, 0.4275, 0.7017], ["O", 0.6672, 0.3328, 0.9653], ["Ge", 0.6698, 0.164, 0.6372], ["O", 0.8477, 0.6933, 0.6201], ["Ge", 0.9448, 0.8454, 0.6452], ["Ge", 0.6728, 0.7584, 0.7608], ["O", 0.287, 0.3075, 0.6732], ["Ge", 0.5047, 0.718, 0.7], ["Ge", 0.535, 0.34, 0.8447], ["O", 0.514, 0.8633, 0.9177], ["O", 0.7362, 0.9886, 0.8774], ["O", 0.8195, 0.1668, 0.6197], ["O", 0.8345, 0.0654, 0.8217], ["O", 0.4548, 0.9531, 0.8633], ["O", 0.3259, 0.1747, 0.9651], ["O", 0.4103, 0.1958, 0.8661], ["O", 0.9335, 0.8128, 0.8507], ["O", 0.8242, 0.8415, 0.6699], ["O", 0.1516, 0.8546, 0.9646], ["Ge", 0.8806, 0.118, 0.8572], ["O", 0.018, 0.7446, 0.6634], ["O", 0.9824, 0.2169, 0.771], ["Ge", 0.5042, 0.66, 0.6359], ["O", 0.6925, 0.3286, 0.8393], ["O", 0.407, 0.5405, 0.8208], ["O", 0.6968, 0.1565, 0.7803], ["O", 0.1328, 0.0175, 0.6591], ["O", 0.3147, 0.1549, 0.6203], ["O", 0.2174, 0.2588, 0.9178], ["Ge", 0.8027, 0.3206, 0.9449], ["Ge", 0.5529, 0.6338, 0.8438], ["O", 0.163, 0.3072, 0.6205], ["O", 0.3424, 0.6754, 0.9661], ["O", 0.2268, 0.9586, 0.7594], ["O", 0.0178, 0.0369, 0.9652], ["O", 0.9698, 0.4746, 0.9641], ["O", 0.2735, 0.1297, 0.7974], ["O", 0.5162, 0.0156, 0.6187], ["O", 0.6964, 0.7597, 0.823], ["O", 0.841, 0.4337, 0.9142], ["O", 0.5486, 0.3239, 0.6952], ["Al", 0.8276, 0.7749, 0.7034], ["O", 0.076, 0.6688, 0.7339], ["Ge", 0.1234, 0.8554, 0.7293], ["Ge", 0.1752, 0.1232, 0.943], ["Ge", 0.9998, 0.9178, 0.8831], ["O", 0.4935, 0.8502, 0.6814], ["O", 0.4896, 0.7097, 0.8681], ["O", 0.7584, 0.9419, 0.7647], ["O", 0.7521, 0.6653, 0.7752], ["Ge", 0.2284, 0.4199, 0.9291], ["O", 0.2582, 0.8718, 0.7038], ["Ge", 0.2742, 0.9947, 0.6442], ["O", 0.5269, 0.2552, 0.7629], ["O", 0.6511, 0.8163, 0.6201], ["O", 0.8309, 0.4338, 0.6701], ["O", 0.9768, 0.4278, 0.808]]}, "structure_after_r2scan": {"lattice_angstrom": [[9.228, 5.328, 0.0], [-9.228, 5.328, 0.0], [0.0, 0.0, 46.836]], "sites_fractional": [["Si", 0.9996, 0.4995, 0.5872], ["Si", 0.1715, 0.833, 0.5844], ["Si", 0.9988, 0.9983, 0.5849], ["Si", 0.1662, 0.3276, 0.5867], ["Si", 0.3351, 0.6631, 0.586], ["Si", 0.3303, 0.1618, 0.5846], ["Si", 0.5009, 0.498, 0.5844], ["Si", 0.664, 0.8291, 0.5856], ["Si", 0.5031, 0.0004, 0.5841], ["Si", 0.6662, 0.3287, 0.5861], ["Si", 0.8365, 0.6709, 0.5854], ["Si", 0.8324, 0.1656, 0.5853], ["C", 0.1671, 0.6635, 0.5727], ["C", 0.3353, 0.9991, 0.5711], ["C", 0.1654, 0.1631, 0.5711], ["C", 0.3313, 0.4956, 0.5718], ["C", 0.4988, 0.831, 0.5716], ["C", 0.4989, 0.3292, 0.5726], ["C", 0.6676, 0.6653, 0.5711], ["C", 0.8311, 0.9969, 0.5723], ["C", 0.6677, 0.1658, 0.5705], ["C", 0.8322, 0.4991, 0.5731], ["C", 0.0037, 0.8337, 0.5714], ["C", 0.0006, 0.3329, 0.573], ["Si", 0.167, 0.6659, 0.532], ["Si", 0.3339, 0.0003, 0.5312], ["Si", 0.1667, 0.1664, 0.5314], ["Si", 0.3326, 0.4993, 0.5318], ["Si", 0.5001, 0.8331, 0.5316], ["Si", 0.5, 0.3327, 0.5318], ["Si", 0.6673, 0.667, 0.5314], ["Si", 0.8327, 0.9994, 0.5318], ["Si", 0.6673, 0.167, 0.5312], ["Si", 0.8333, 0.4999, 0.5323], ["Si", 0.001, 0.8339, 0.5315], ["Si", 0.0006, 0.3339, 0.5323], ["C", 0.1667, 0.5, 0.518], ["C", 0.3333, 0.8333, 0.518], ["C", 0.1667, 1.0, 0.518], ["C", 0.3333, 0.3333, 0.518], ["C", 0.5, 0.6667, 0.518], ["C", 0.5, 0.1667, 0.518], ["C", 0.6667, 0.5, 0.518], ["C", 0.8333, 0.8333, 0.518], ["C", 0.6667, 1.0, 0.518], ["C", 0.8333, 0.3333, 0.518], ["C", 0.0, 0.6667, 0.518], ["C", 0.0, 0.1667, 0.518], ["Si", 0.1667, 0.5, 0.4776], ["Si", 0.3333, 0.8333, 0.4776], ["Si", 0.1667, 1.0, 0.4776], ["Si", 0.3333, 0.3333, 0.4776], ["Si", 0.5, 0.6667, 0.4776], ["Si", 0.5, 0.1667, 0.4776], ["Si", 0.6667, 0.5, 0.4776], ["Si", 0.8333, 0.8333, 0.4776], ["Si", 0.6667, 1.0, 0.4776], ["Si", 0.8333, 0.3333, 0.4776], ["Si", 0.0, 0.6667, 0.4776], ["Si", 0.0, 0.1667, 0.4776], ["C", 0.1667, 0.6667, 0.4641], ["C", 0.3333, 0.0, 0.4641], ["C", 0.1667, 0.1667, 0.4641], ["C", 0.3333, 0.5, 0.4641], ["C", 0.5, 0.8333, 0.4641], ["C", 0.5, 0.3333, 0.4641], ["C", 0.6667, 0.6667, 0.4641], ["C", 0.8333, 0.0, 0.4641], ["C", 0.6667, 0.1667, 0.4641], ["C", 0.8333, 0.5, 0.4641], ["C", 0.0, 0.8333, 0.4641], ["C", 0.0, 0.3333, 0.4641], ["Si", 0.1667, 0.6667, 0.4238], ["Si", 0.3333, 0.0, 0.4238], ["Si", 0.1667, 0.1667, 0.4238], ["Si", 0.3333, 0.5, 0.4238], ["Si", 0.5, 0.8333, 0.4238], ["Si", 0.5, 0.3333, 0.4238], ["Si", 0.6667, 0.6667, 0.4238], ["Si", 0.8333, 0.0, 0.4238], ["Si", 0.6667, 0.1667, 0.4238], ["Si", 0.8333, 0.5, 0.4238], ["Si", 0.0, 0.8333, 0.4238], ["Si", 0.0, 0.3333, 0.4238], ["C", 1.0, 0.5, 0.4105], ["C", 0.1667, 0.8333, 0.4105], ["C", 0.0, 0.0, 0.4105], ["C", 0.1667, 0.3333, 0.4105], ["C", 0.3333, 0.6667, 0.4105], ["C", 0.3333, 0.1667, 0.4105], ["C", 0.5, 0.5, 0.4105], ["C", 0.6667, 0.8333, 0.4105], ["C", 0.5, 1.0, 0.4105], ["C", 0.6667, 0.3333, 0.4105], ["C", 0.8333, 0.6667, 0.4105], ["C", 0.8333, 0.1667, 0.4105], ["Si", 1.0, 0.5, 0.3701], ["Si", 0.1667, 0.8333, 0.3701], ["Si", 0.0, 0.0, 0.3701], ["Si", 0.1667, 0.3333, 0.3701], ["Si", 0.3333, 0.6667, 0.3701], ["Si", 0.3333, 0.1667, 0.3701], ["Si", 0.5, 0.5, 0.3701], ["Si", 0.6667, 0.8333, 0.3701], ["Si", 0.5, 1.0, 0.3701], ["Si", 0.6667, 0.3333, 0.3701], ["Si", 0.8333, 0.6667, 0.3701], ["Si", 0.8333, 0.1667, 0.3701], ["C", 0.1667, 0.6667, 0.3566], ["C", 0.3333, 0.0, 0.3566], ["C", 0.1667, 0.1667, 0.3566], ["C", 0.3333, 0.5, 0.3566], ["C", 0.5, 0.8333, 0.3566], ["C", 0.5, 0.3333, 0.3566], ["C", 0.6667, 0.6667, 0.3566], ["C", 0.8333, 0.0, 0.3566], ["C", 0.6667, 0.1667, 0.3566], ["C", 0.8333, 0.5, 0.3566], ["C", 0.0, 0.8333, 0.3566], ["C", 0.0, 0.3333, 0.3566], ["H", 0.1667, 0.6667, 0.3338], ["H", 0.3333, 0.0, 0.3338], ["H", 0.1667, 0.1667, 0.3338], ["H", 0.3333, 0.5, 0.3338], ["H", 0.5, 0.8333, 0.3338], ["H", 0.5, 0.3333, 0.3338], ["H", 0.6667, 0.6667, 0.3338], ["H", 0.8333, 0.0, 0.3338], ["H", 0.6667, 0.1667, 0.3338], ["H", 0.8333, 0.5, 0.3338], ["H", 0.0, 0.8333, 0.3338], ["H", 0.0, 0.3333, 0.3338], ["Si", 0.9941, 0.4958, 0.998], ["Si", 0.1641, 0.836, 0.9986], ["Si", 0.0036, 0.0078, 0.9994], ["Si", 0.17, 0.3418, 0.9994], ["Si", 0.3335, 0.6704, 0.0003], ["Si", 0.3318, 0.1677, 0.9992], ["Si", 0.5022, 0.5062, 0.9992], ["Si", 0.6653, 0.8325, 0.999], ["Si", 0.5, 0.0008, 0.0007], ["Si", 0.6661, 0.3351, 0.9996], ["Si", 0.8409, 0.6724, 0.9981], ["Si", 0.8341, 0.1711, 0.9992], ["C", 0.1619, 0.6653, 0.0119], ["C", 0.3313, 0.0002, 0.0132], ["C", 0.1676, 0.172, 0.0135], ["C", 0.3342, 0.5034, 0.0141], ["C", 0.5, 0.834, 0.0142], ["C", 0.4979, 0.3348, 0.0123], ["C", 0.6703, 0.668, 0.013], ["C", 0.8317, 0.0005, 0.012], ["C", 0.6656, 0.1672, 0.0139], ["C", 0.8313, 0.5012, 0.0134], ["C", 0.0, 0.8383, 0.0136], ["C", 0.0, 0.3335, 0.0137], ["Si", 0.1657, 0.6664, 0.0528], ["Si", 0.3331, 0.0003, 0.0534], ["Si", 0.1674, 0.1682, 0.0534], ["Si", 0.3338, 0.5007, 0.0537], ["Si", 0.5007, 0.8338, 0.0538], ["Si", 0.5, 0.3341, 0.053], ["Si", 0.6684, 0.6674, 0.0532], ["Si", 0.8332, 0.0003, 0.053], ["Si", 0.6671, 0.1672, 0.0536], ["Si", 0.8337, 0.501, 0.0533], ["Si", 0.0003, 0.8346, 0.0534], ["Si", 0.0007, 0.3341, 0.0535], ["C", 0.1667, 0.5, 0.0671], ["C", 0.3333, 0.8333, 0.0671], ["C", 0.1667, 1.0, 0.0671], ["C", 0.3333, 0.3333, 0.0671], ["C", 0.5, 0.6667, 0.0671], ["C", 0.5, 0.1667, 0.0671], ["C", 0.6667, 0.5, 0.0671], ["C", 0.8333, 0.8333, 0.0671], ["C", 0.6667, 1.0, 0.0671], ["C", 0.8333, 0.3333, 0.0671], ["C", 0.0, 0.6667, 0.0671], ["C", 0.0, 0.1667, 0.0671], ["Si", 0.1667, 0.5, 0.1075], ["Si", 0.3333, 0.8333, 0.1075], ["Si", 0.1667, 1.0, 0.1075], ["Si", 0.3333, 0.3333, 0.1075], ["Si", 0.5, 0.6667, 0.1075], ["Si", 0.5, 0.1667, 0.1075], ["Si", 0.6667, 0.5, 0.1075], ["Si", 0.8333, 0.8333, 0.1075], ["Si", 0.6667, 1.0, 0.1075], ["Si", 0.8333, 0.3333, 0.1075], ["Si", 0.0, 0.6667, 0.1075], ["Si", 0.0, 0.1667, 0.1075], ["C", 0.1667, 0.6667, 0.121], ["C", 0.3333, 0.0, 0.121], ["C", 0.1667, 0.1667, 0.121], ["C", 0.3333, 0.5, 0.121], ["C", 0.5, 0.8333, 0.121], ["C", 0.5, 0.3333, 0.121], ["C", 0.6667, 0.6667, 0.121], ["C", 0.8333, 0.0, 0.121], ["C", 0.6667, 0.1667, 0.121], ["C", 0.8333, 0.5, 0.121], ["C", 0.0, 0.8333, 0.121], ["C", 0.0, 0.3333, 0.121], ["Si", 0.1667, 0.6667, 0.1613], ["Si", 0.3333, 0.0, 0.1613], ["Si", 0.1667, 0.1667, 0.1613], ["Si", 0.3333, 0.5, 0.1613], ["Si", 0.5, 0.8333, 0.1613], ["Si", 0.5, 0.3333, 0.1613], ["Si", 0.6667, 0.6667, 0.1613], ["Si", 0.8333, 0.0, 0.1613], ["Si", 0.6667, 0.1667, 0.1613], ["Si", 0.8333, 0.5, 0.1613], ["Si", 0.0, 0.8333, 0.1613], ["Si", 0.0, 0.3333, 0.1613], ["C", 1.0, 0.5, 0.1746], ["C", 0.1667, 0.8333, 0.1746], ["C", 0.0, 0.0, 0.1746], ["C", 0.1667, 0.3333, 0.1746], ["C", 0.3333, 0.6667, 0.1746], ["C", 0.3333, 0.1667, 0.1746], ["C", 0.5, 0.5, 0.1746], ["C", 0.6667, 0.8333, 0.1746], ["C", 0.5, 1.0, 0.1746], ["C", 0.6667, 0.3333, 0.1746], ["C", 0.8333, 0.6667, 0.1746], ["C", 0.8333, 0.1667, 0.1746], ["Si", 1.0, 0.5, 0.215], ["Si", 0.1667, 0.8333, 0.215], ["Si", 0.0, 0.0, 0.215], ["Si", 0.1667, 0.3333, 0.215], ["Si", 0.3333, 0.6667, 0.215], ["Si", 0.3333, 0.1667, 0.215], ["Si", 0.5, 0.5, 0.215], ["Si", 0.6667, 0.8333, 0.215], ["Si", 0.5, 1.0, 0.215], ["Si", 0.6667, 0.3333, 0.215], ["Si", 0.8333, 0.6667, 0.215], ["Si", 0.8333, 0.1667, 0.215], ["C", 0.1667, 0.6667, 0.2285], ["C", 0.3333, 0.0, 0.2285], ["C", 0.1667, 0.1667, 0.2285], ["C", 0.3333, 0.5, 0.2285], ["C", 0.5, 0.8333, 0.2285], ["C", 0.5, 0.3333, 0.2285], ["C", 0.6667, 0.6667, 0.2285], ["C", 0.8333, 0.0, 0.2285], ["C", 0.6667, 0.1667, 0.2285], ["C", 0.8333, 0.5, 0.2285], ["C", 0.0, 0.8333, 0.2285], ["C", 0.0, 0.3333, 0.2285], ["H", 0.1667, 0.6667, 0.2513], ["H", 0.3333, 0.0, 0.2513], ["H", 0.1667, 0.1667, 0.2513], ["H", 0.3333, 0.5, 0.2513], ["H", 0.5, 0.8333, 0.2513], ["H", 0.5, 0.3333, 0.2513], ["H", 0.6667, 0.6667, 0.2513], ["H", 0.8333, 0.0, 0.2513], ["H", 0.6667, 0.1667, 0.2513], ["H", 0.8333, 0.5, 0.2513], ["H", 0.0, 0.8333, 0.2513], ["H", 0.0, 0.3333, 0.2513], ["O", 0.5004, 0.5249, 0.965], ["Ge", 0.488, 0.6725, 0.9474], ["O", 0.5374, 0.0126, 0.7257], ["O", 0.6539, 0.7334, 0.7196], ["O", 0.5039, 0.5053, 0.6189], ["O", 0.1303, 0.5487, 0.6758], ["O", 0.5985, 0.4497, 0.8625], ["O", 0.6476, 0.8161, 0.9644], ["O", 0.09, 0.4105, 0.9087], ["O", 0.9988, 0.539, 0.8636], ["O", 0.1595, 0.2686, 0.819], ["O", 0.1092, 0.9533, 0.9194], ["Ge", 0.3357, 0.9539, 0.8773], ["Ge", 0.5278, 0.0034, 0.9311], ["O", 0.3783, 0.99, 0.9133], ["O", 0.1758, 0.7923, 0.819], ["O", 0.9185, 0.2646, 0.858], ["O", 0.0978, 0.6828, 0.9189], ["Al", 0.1691, 0.168, 0.6419], ["Ge", 0.0762, 0.3192, 0.7925], ["O", 0.9653, 0.0317, 0.8764], ["Ge", 0.1481, 0.8947, 0.7949], ["O", 0.6604, 0.3076, 0.6208], ["Ge", 0.1943, 0.6492, 0.707], ["O", 0.4865, 0.986, 0.9667], ["O", 0.6741, 0.1205, 0.6719], ["Ge", 0.5428, 0.8334, 0.8812], ["Ge", 0.3448, 0.3223, 0.8162], ["Al", 0.5115, 0.995, 0.6891], ["O", 0.4767, 0.6296, 0.7686], ["Ge", 0.8023, 0.0405, 0.7866], ["O", 0.2701, 0.1431, 0.7276], ["Ge", 0.3466, 0.4672, 0.7537], ["O", 0.9657, 0.8408, 0.7923], ["O", 0.3498, 0.6581, 0.6209], ["O", 0.3611, 0.3314, 0.7761], ["O", 0.1808, 0.4397, 0.7651], ["O", 0.6785, 0.1588, 0.9217], ["O", 0.9995, 0.9994, 0.6201], ["Ge", 0.6311, 0.1564, 0.7482], ["O", 0.8628, 0.6804, 0.9638], ["O", 0.4124, 0.4379, 0.7216], ["O", 0.7624, 0.3112, 0.7301], ["O", 0.8779, 0.7427, 0.9094], ["Al", 0.0351, 0.7077, 0.8451], ["O", 0.9745, 0.8506, 0.7224], ["O", 0.8921, 0.5695, 0.8195], ["O", 0.3861, 0.5549, 0.9189], ["O", 0.4039, 0.0415, 0.668], ["O", 0.765, 0.5659, 0.7079], ["Ge", 0.01, 0.5156, 0.9023], ["Ge", 0.8229, 0.6691, 0.8028], ["O", 0.8319, 0.1813, 0.9649], ["Ge", 0.9832, 0.5449, 0.6572], ["O", 0.1478, 0.8624, 0.8714], ["O", 0.1734, 0.3528, 0.9649], ["Ge", 0.3329, 0.1478, 0.7624], ["Ge", 0.8826, 0.3861, 0.8373], ["O", 0.4963, 0.5881, 0.6701], ["O", 0.1886, 0.8368, 0.6194], ["O", 0.3352, 0.623, 0.7203], ["Ge", 0.3703, 0.2797, 0.7013], ["Ge", 0.0077, 0.7647, 0.937], ["O", 0.0005, 0.5036, 0.6218], ["Ge", 0.7238, 0.3934, 0.7015], ["O", 0.6641, 0.3266, 0.9653], ["Ge", 0.6682, 0.1598, 0.6372], ["O", 0.8504, 0.695, 0.6196], ["Ge", 0.9485, 0.8318, 0.6462], ["Ge", 0.6561, 0.7089, 0.7585], ["O", 0.2646, 0.262, 0.6726], ["Ge", 0.4948, 0.692, 0.6987], ["Ge", 0.5312, 0.2844, 0.8431], ["O", 0.5248, 0.8364, 0.9197], ["O", 0.6853, 0.0052, 0.8751], ["O", 0.8167, 0.1621, 0.6198], ["O", 0.8093, 0.0057, 0.8227], ["O", 0.3901, 0.8284, 0.8661], ["O", 0.3208, 0.1614, 0.9645], ["O", 0.4086, 0.1206, 0.8599], ["O", 0.9103, 0.7677, 0.852], ["O", 0.822, 0.8253, 0.6699], ["O", 0.1508, 0.8409, 0.9646], ["Ge", 0.8521, 0.0788, 0.8572], ["O", 0.9992, 0.7117, 0.6648], ["O", 0.9733, 0.1601, 0.7731], ["Ge", 0.5008, 0.652, 0.6358], ["O", 0.6909, 0.2814, 0.835], ["O", 0.4014, 0.4982, 0.8306], ["O", 0.692, 0.1134, 0.7793], ["O", 0.1268, 0.9862, 0.6592], ["O", 0.3076, 0.1401, 0.6203], ["O", 0.212, 0.2406, 0.9176], ["Ge", 0.796, 0.3084, 0.9451], ["Ge", 0.5709, 0.5846, 0.8472], ["O", 0.1624, 0.3006, 0.6205], ["O", 0.342, 0.673, 0.9658], ["O", 0.2184, 0.9151, 0.7591], ["O", 0.015, 0.0272, 0.9648], ["O", 0.964, 0.4658, 0.9643], ["O", 0.2523, 0.0857, 0.797], ["O", 0.5089, 0.0143, 0.6189], ["O", 0.679, 0.6785, 0.818], ["O", 0.8345, 0.418, 0.9142], ["O", 0.5356, 0.2881, 0.6951], ["Al", 0.8194, 0.743, 0.702], ["O", 0.0631, 0.6291, 0.7326], ["Ge", 0.1119, 0.817, 0.7285], ["Ge", 0.1694, 0.1017, 0.9419], ["Ge", 0.9773, 0.874, 0.883], ["O", 0.4897, 0.8259, 0.6796], ["O", 0.588, 0.7028, 0.8743], ["O", 0.7456, 0.8884, 0.7663], ["O", 0.7402, 0.6107, 0.7682], ["Ge", 0.2221, 0.4019, 0.9286], ["O", 0.2491, 0.8371, 0.7036], ["Ge", 0.2777, 0.9831, 0.643], ["O", 0.5138, 0.204, 0.7654], ["O", 0.6476, 0.8107, 0.6205], ["O", 0.8243, 0.4002, 0.6706], ["O", 0.9752, 0.3923, 0.8058]]}, "definitions": "The barrier for holes is the channel's valence edge less the insulator's, and that for electrons is the insulator's conduction edge less the channel's. By our own rule, the glass's valence edge passes over one filled level for every 20 anions, which in oxides usually puts it 0.2 to 0.7 eV under the highest, and with nitrogen can put it further. Its conduction edge passes over up to as many empty levels that are spread over fewer than ten atoms.", "notes_on_the_results": {"known_limit": "Against 12 measured cases on GaN and SiC, ten of this method's conduction edges were within about 0.8 eV, as often high as low. MgO's was about 3 eV too low, and that of an oxide of Al and Ti 1.5 eV too high. So a change in the barrier for electrons between insulators was no better than predicting none. "}, "run_times": ["r²SCAN and HSE06 on the channel's crystal (8 atoms): 8 s on 16 vCPUs (Intel Xeon).", "melt, quench and vibrations of the glass with PET-MAD, 6 runs (115 atoms): 907 to 3,920 s each on 4 vCPUs (AMD EPYC, Intel Xeon).", "r²SCAN relaxation of the glass in the DFT code, 6 runs (115 atoms): 128 to 476 s each on 16 vCPUs (AMD EPYC, Intel Xeon).", "levels of the glass in the DFT code, once with HSE06 and twice with dielectric-dependent PBE0, 6 runs (115 atoms): 392 to 1,211 s each on 16 vCPUs (AMD EPYC).", "melt and quench of the insulator on the channel with PET-MAD, 10 runs (289 atoms): 684 to 1,157 s each on 16 vCPUs (AMD EPYC, Intel Xeon).", "r²SCAN relaxation of the stack in the DFT code, 10 runs (385 atoms): 258 to 454 s each on 16 vCPUs (AMD EPYC, Intel Xeon)."]}